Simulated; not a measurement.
{"formula": "KInSnCl4", "space_group": "I4mm", "property": "spin–orbit splittings at the band edges", "method": {"name": "r²SCAN with spin–orbit coupling", "program": "dft", "known_error": "In our tests on 11 semiconductors with no atom heavier than tellurium, r²SCAN's split-off energies were typically 5% under the measured ones (in Carrier and Wei, arXiv:cond-mat/0403409), while its gaps are usually too narrow, and its spin splittings have had only one test against measurement (Sakano et al., arXiv:1205.3005)."}, "notes": ["The bands, and so the gap, were made self-consistent with spin–orbit coupling, with no atom moved.", "Coordinates of k are in the reciprocal axes of the conventional cell.", "The remaining notes are on the crystal's structure and ground state.", "The gap of a halide in r²SCAN+rVV10 is typically 25 to 35% too narrow, by our tests.", "With spin–orbit coupling a gap in r²SCAN+rVV10 is usually too narrow, so it needn't be nearer the real one than the gap without."], "values": {"r²SCAN_gap_without_the_coupling_eV": 1.77, "r²SCAN_gap_with_the_coupling_eV": 1.59, "valence_top_at": "zone-boundary point k = (0.5, 0.5, 0.5)", "conduction_bottom_at": "near k = (0.51, 0.49, 0.02)", "valence_spin_splitting_meV": 0, "conduction_spin_splitting_meV": 16, "conduction_spin_splitting_coefficient_α_eV_Å": 0.47}, "structure": {"cell": {"a": 5.457, "c": 15.721}, "sites": [["K", "2a", 0, 0, 0], ["In", "2a", 0, 0, 0.2784], ["Sn", "2a", 0, 0, 0.6346], ["Cl", "2a", 0, 0, 0.4463], ["Cl", "2a", 0, 0, 0.8055], ["Cl", "4b", 0, 0.5, 0.1163]], "relaxed_in": "r²SCAN+rVV10", "starting_structure": "a calculated one from the Alexandria database"}, "ground_state": {"method": "r²SCAN+rVV10", "program": "dft", "energy_above_hull_meV_per_atom": 145, "magnetic_order": "none"}, "notes_on_the_results": {"notes": ["Without the coupling, neither edge is a threefold level that lies clear of the other bands, so no split-off energy is given.", "Spins at the valence edge: the band's two branches lie within 1 meV of each other. The edge is a valley away from the k-points at which time reversal makes them meet, so it has no linear coefficient. Of such points the band comes nearest to the edge at the zone-boundary point k = (0.5, 0.5, 0), 3.2 meV lower, near which its branches part by 2αk, with α of 0.05 eV Å across [0 0 1] and next to nothing along it.", "Spins at the conduction edge: the band's two branches lie 16 meV apart. The edge lies 0.019 Å⁻¹ from the zone-boundary point k = (0.5, 0.5, 0), where time reversal makes them meet, and 2.3 meV lower than the band there. Near that point they part by 2αk, with a linear coefficient α of 0.47 eV Å along [1 −1 0], 0.38 along [1 1 0], and next to nothing at right angles to both. The spins turn the opposite way to k as k goes round the point, in Dresselhaus's pattern. Their component along any one axis makes up at most 79% of their squared length, with each direction of k weighted by its splitting squared. The points that are equivalent to it, or nearly, have other axes, and over them all the share is 50%. Rashba's pattern makes up 9% of the spins' squared length, with the same weights."]}, "run_times": {"this_property": ["r²SCAN single point, 2 runs (7 atoms): 7 s (36 k-points) and 16 s (200 k-points) on 4 vCPUs (Intel Xeon).", "r²SCAN single point with band energies, 4 runs (7 atoms, 36 k-points): from 6 s (bands at 6 k-points) to 12 s (bands at 51 k-points) on 4 vCPUs (Intel Xeon), summing to 34 s.", "r²SCAN+SOC single point with band energies (7 atoms, 36 k-points, with a search for the band edges over many further k-points): 25 s on 16 vCPUs (Intel Xeon).", "Together these used 10 vCPU-minutes."]}}